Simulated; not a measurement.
{"formula": "C18H12N2S2", "space_group": "C2", "property": "Bader charges", "method": {"name": "r²SCAN+rVV10, with Bader's analysis of the density", "program": "our DFT code", "known_error": "In our tests on over 100 crystals, our DFT code's and VASP's mean charges of an element differed by 0.01 e in the median, and by about 0.3 e at most, in perchlorates, where our DFT code's match a calculation with all the electrons."}, "notes": ["Sites are numbered by element in the order of the structure's list, and are given only where an element's atoms differ by 0.05 e or more.", "A Bader charge is not an oxidation state: in a salt it's usually smaller, and in an alloy it also counts how the atoms share the space.", "Our own script averages the atoms' charges, and gives any maximum of the density on a bond between two like atoms of a non-metal or metalloid to those atoms.", "The remaining notes are on the crystal's structure and ground state.", "In a crystal of molecules, the gap in r²SCAN+rVV10 was typically 35 to 45% narrower than by G₀W₀ in our tests."], "values": {"mean_charges_e": {"C": 0.01, "H": 0.07, "N": -1.34, "S": 0.79}, "charges_of_unlike_sites_e": {"C1": -0.22, "C2": -0.04, "C3": -0.05, "C4": 0.02, "C5": 0.0, "C6": -0.06, "C7": -0.04, "C8": 0.56, "C9": -0.04, "H1": 0.05, "H2": 0.04, "H3": 0.08, "H4": 0.05, "H5": 0.07, "H6": 0.12}, "mean_basin_volumes_Å3": {"C": 10.9, "H": 6.4, "N": 16.8, "S": 24.5}}, "structure": {"cell": {"a": 17.733, "b": 5.827, "c": 7.79, "beta": 115.17}, "sites": [["C", "4c", 0.0396, -0.0042, 0.4931], ["C", "4c", 0.0913, 0.2849, 0.8667], ["C", "4c", 0.1067, 0.4528, 0.0042], ["C", "4c", 0.1097, 0.1313, 0.5859], ["C", "4c", 0.1228, 0.3075, 0.7305], ["C", "4c", 0.1535, 0.6461, 0.008], ["C", "4c", 0.1716, 0.5, 0.7386], ["C", "4c", 0.1713, 0.0714, 0.5223], ["C", "4c", 0.1865, 0.6677, 0.8757], ["H", "4c", 0.0564, 0.133, 0.8682], ["H", "4c", 0.0823, 0.431, 0.1096], ["H", "4c", 0.1651, 0.7774, 0.1148], ["H", "4c", 0.1979, 0.5184, 0.6367], ["H", "4c", 0.2245, 0.8153, 0.8804], ["H", "4c", 0.2323, 0.1517, 0.5732], ["N", "4c", 0.1528, 0.9056, 0.3957], ["S", "4c", 0.0582, 0.8117, 0.3438]], "relaxed_in": "r²SCAN+rVV10", "starting_structure": "a measured one from the Crystallography Open Database"}, "ground_state": {"method": "r²SCAN+rVV10", "program": "our DFT code", "energy_above_hull_meV_per_atom": 232, "magnetic_order": "none"}, "notes_on_the_results": {"notes": ["The basins leave out 2% of the cell, where the density is under 0.001 electrons per bohr³."]}, "run_times": {"this_property": ["Our DFT code, r²SCAN+rVV10 single point with Bader charges (34 atoms, 120 k-points): 19 s on 16 vCPUs (AMD EPYC)."]}}